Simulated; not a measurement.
{"formula": "NiSnSbO6", "space_group": "C2/c", "property": "relaxed structure and formation energy", "method": {"name": "r²SCAN+U (U = 2.4 eV on Ni)", "program": "dft", "known_error": "On oxides and halides with a U in our tests, it missed measured formation enthalpies by 0.03 eV per atom and volumes by 1% on average. Its competing phases and elements may have used any of our builds. Put on one zero, their energies agreed within 0.13 meV per atom in nine of ten, but about one magnetic run in fifty ended in another state."}, "notes": ["A learned potential took the relaxation's first steps, and DFT finished it. No distortion of lower symmetry was looked for, except any that an order of spins or orbitals brings, so the crystal may be unstable against one.", "The values with spin–orbit coupling rest on a further run, with no atom moved and the spins started along c. All the others leave it out.", "The hull is built from a list of measured and predicted phases of these elements, in the same method. Most of those were relaxed by a learned potential and then loosely by DFT, which in a few left the potential's cell as it was.", "The energies of the metals with a U, and of O₂, F₂ and Cl₂, each have a shift that is fitted to measured formation enthalpies.", "A label such as O1 counts that element's sites, in the structure's order.", "Our list of phases has no other structure of this formula, so none was compared.", "Its gap is called direct or indirect in the zone of the magnetic cell, which is twice as large as the crystal's primitive cell and folds its bands.", "In our tests on oxides, the gap in r²SCAN with a U missed measured ones by 0.5 eV on average, and was about as often too wide as too narrow.", "r²SCAN+U can choose the wrong magnetic order, or give one to a crystal that really has none."], "caution": "Some of these results are doubtful; see the notes after them.", "values": {"formation_energy_eV_per_atom": -1.397, "energy_above_hull_meV_per_atom": 207, "band_gap_eV": 0.61, "gap_is_direct": false, "least_direct_gap_eV": 0.69, "density_g_per_cm3": 6.34, "volume_Å3_per_atom": 11.5, "magnetic_order": "antiferromagnetic", "kind_of_order_is_decided_in_this_method": false, "net_moment_μB_per_formula_unit": 0.0, "formation_energy_with_spin_orbit_eV_per_atom": -1.39, "band_gap_with_spin_orbit_eV": 0.61, "dimensions_of_bonding": 3, "is_polar": false, "nearest_neighbours_Å": {"Sb–O": 1.96, "Ni–O": 2.04, "Sn–O": 2.04}, "neighbours": {"Ni": "6 O (4 at 2.04 and 2 at 2.28 Å) [NiO₆ octahedron, uneven bonds, angles 83 to 97°]", "Sn": "6 O (2 at 2.04, 2 at 2.06 and 2 at 2.11 Å) [SnO₆ octahedron, angles 80 to 100°]", "Sb": "6 O (2 at 1.96, 2 at 1.97 and 2 at 2.05 Å) [SbO₆ octahedron, angles 84 to 99°]", "O1": "1 Sb at 2.05 Å, 1 Sn at 2.11 Å and 1 Ni at 2.28 Å", "O2": "1 Sb at 1.97 Å, 1 Sn at 2.04 Å and 1 Ni at 2.04 Å", "O3": "1 Sb at 1.96 Å, 1 Ni at 2.04 Å and 1 Sn at 2.06 Å"}, "shortest_distances_of_other_pairs_Å": {"Sn–Sb": 3.03, "Ni–Sb": 3.64, "Ni–Sn": 3.65}, "lowest_mixture_of_other_formulas": [{"formula": "NiSb2O6", "space_group": "P4_2/mnm", "share_of_atoms": 0.5, "formation_energy_eV_per_atom": -1.619, "structure_is_from": "the Materials Project"}, {"formula": "SnO2", "space_group": "P4_2/mnm", "share_of_atoms": 0.333, "formation_energy_eV_per_atom": -1.968, "structure_is_from": "the Materials Project"}, {"formula": "Ni7O8", "space_group": "Fm-3m", "share_of_atoms": 0.119, "formation_energy_eV_per_atom": -1.166, "structure_is_from": "our own calculations"}, {"formula": "O2", "share_of_atoms": 0.048}], "energy_above_that_mixture_meV_per_atom": 207}, "structure": {"cell": {"a": 5.377, "b": 9.015, "c": 8.562, "beta": 94.18}, "sites": [["Ni", "4a", 0, 0, 0], ["Sn", "4e", 0, 0.3281, 0.25], ["Sb", "4e", 0, 0.6733, 0.25], ["O", "8f", 0.1322, 0.4945, 0.6176], ["O", "8f", 0.1582, 0.1702, 0.63], ["O", "8f", 0.1736, 0.1641, 0.1313]], "relaxed_in": "r²SCAN+U (U = 2.4 eV on Ni)", "before_relaxation": {"source": "a calculated one from the Alexandria database", "space_group": "P-31c", "cell": {"a": 5.333, "c": 8.712}, "sites": [["Ni", "2b", 0, 0, 0], ["Sn", "2c", "1/3", "2/3", 0.25], ["Sb", "2d", "2/3", "1/3", 0.25], ["O", "12i", 0.0113, 0.3479, 0.627]]}}, "notes_on_the_results": {"notes": ["The lowest orders lie so close that the rougher and the final runs rank them differently, so the kind of order isn't decided.", "The crystal's relaxation began in space group P-31c with 18 atoms in the primitive cell, and didn't keep that symmetry.", "Through its 6 O, Ni shares corners with 6 Sn and 6 Sb. Through its 6 O, Sn shares edges with 3 Sb, and corners with 6 Ni. Through its 6 O, Sb shares edges with 3 Sn, and corners with 6 Ni.", "The formation energy is relative to Ni's fitted energy, grey Sn, rhombohedral Sb and O₂'s fitted energy.", "Against the structure on which the magnetic orders were first compared, the lowest one's relaxation strains the crystal by up to 4.7% and shifts atoms by up to 0.16 Å.", "Occupations of the d shells' natural orbitals, out of 1 for each spin, with U = 2.4 eV on Ni: Ni, majority 1.00 × 3, 0.99 × 2 and minority 1.00, 0.98 × 2, 0.15, 0.10."]}, "run_times": {"relaxation_and_ground_state": ["The learned potential PET-OMat, first guess at the structure, which DFT may not use (18 atoms): 10 s on 4 vCPUs (AMD EPYC).", "r²SCAN+U single point, 4 runs (18 atoms): from 12 s (196 k-points, light settings) to 19 s (144 k-points, spin-polarised, light settings) on 4 vCPUs (AMD EPYC), summing to 58 s.", "r²SCAN+U single point, 18 runs (spin-polarised): from 8 s (18 atoms, 192 k-points, light settings) to 2.0 min (36 atoms, 300 k-points) on 16 vCPUs, summing to 11 min.", "r²SCAN+U search for the lowest filling of the orbitals (18 atoms, 18 k-points, spin-polarised, light settings): 65 s on 4 vCPUs (AMD EPYC).", "r²SCAN+U relaxation, 4 runs (spin-polarised): from 19 s (18 atoms, 245 k-points, 5 steps) to 76 s (36 atoms, 90 k-points, 10 steps) on 16 vCPUs (AMD EPYC), summing to 3.2 min.", "r²SCAN+U single point with band energies, 4 runs (36 atoms, spin-polarised): from 21 s (36 k-points, bands at 14 k-points) to 1.9 min (300 k-points, bands at 124 k-points) on 16 vCPUs (AMD EPYC), summing to 4.5 min.", "r²SCAN+U+SOC single point with band energies (36 atoms, 36 k-points, bands at 14 k-points): 91 s on 16 vCPUs (AMD EPYC).", "Together these used 5.5 vCPU-hours."]}}